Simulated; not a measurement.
{"formula": "Mg2FeH6", "space_group": "Fm-3m", "property": "lattice thermal conductivity", "of": {"temperature_K": 600}, "method": {"name": "the phonons' Boltzmann equation with three-phonon, four-phonon and isotope scattering, and wave-like tunnelling between branches, on forces from r²SCAN", "program": "The DFT code, phono3py 4.13 and FourPhonon 1.3, with our own scripts for the force constants", "known_error": "In our tests near 300 K, some in PBEsol, crystals that were too anharmonic for this method or had imaginary modes came out at 0.3 to 4 times the measured value."}, "notes": ["Wavevectors q are in the reciprocal axes of the conventional cell.", "The remaining notes are on the crystal's structure and ground state.", "The gap in r²SCAN is typically 20 to 30% too narrow, by our tests."], "caution": "Some of these results are doubtful; see the notes after them.", "values": {"conductivity_W_per_m_K": null}, "structure": {"cell": {"a": 6.359}, "sites": [["Mg", "8c", 0.25, 0.25, 0.25], ["Fe", "4a", 0, 0, 0], ["H", "24e", 0.243, 0, 0]], "relaxed_in": "r²SCAN", "starting_structure": "a measured one, of the deuterated compound, from the Crystallography Open Database"}, "ground_state": {"method": "r²SCAN", "program": "dft", "energy_above_hull_meV_per_atom": 0, "magnetic_order": "none"}, "notes_on_the_results": {"notes": ["The conductivity isn't settled, since the calculation gives its phonons a mean width of 22.1% of their frequencies, counting none as over 100%, which is too wide for the method, whose limit is 8%. That width may be the method's error, since the crystal has stiff bonds, with phonons up to 1997 cm⁻¹, and where such bonds swing, as in a molecular ion, this method can overstate four-phonon scattering. Without four-phonon scattering, whose calculated rates are unsure once they are so high, the mean width would be 5.7%. The fitted force constants give no imaginary phonon.", "The solution itself came to 3.71 W/(m K), as a mean over directions. That and the figures below may be far off, and count as no values. In our tests, crystals that were too anharmonic mostly came out at 0.4 to 0.9 times their measured conductivities, but CuI at 4 times. The force constants were fitted to the forces in 56 randomly displaced supercells, with Born charges found by perturbation theory with r²SCAN.", "The heat capacity is 4.08 MJ/(m³ K). In displacements as large as classical thermal motion's, the cubic forces are 26% of the harmonic ones. The strongest bonds set that figure, which says little of a loosely held atom. Over all the modes, most of which carry little heat, the phonons' widths are on average 22.1% of their frequencies, and would be 5.7% without four-phonon scattering. Four-phonon collisions make 25% of the scattering of those that carry the heat.", "Half of the heat is carried by phonons below 123 cm⁻¹, and nine tenths below 282, in a spectrum that reaches 1997 and whose widest gap runs from 1036 to 1812. Half is carried by free paths of over 5.0 nm, in modes that hold 1.6% of the heat capacity. Half is carried by phonons that are faster than 4.4 km/s, and half by those that live longer than 1.1 ps. These medians follow whichever modes still carry the heat, so more scattering can raise them.", "By frequency, in steps of 50 cm⁻¹ from zero, the shares of the heat are 14, 22, 25, 16, 9, 5, 3 and 2%, with 3% above 400. By branch, counted from the lowest at each wavevector, the first 6 carry 21, 37, 20, 2, 2 and 3%, and the other 21 together 15%.", "These are the 8 modes with the largest shares of the heat on this mesh of 1,331 wavevectors, each with its number of equivalent wavevectors, its frequency, speed and lifetime, and their joint share: branch 2 at q = (1/11, 1/11, 1/11), ×8, 40 cm⁻¹, 4.8 km/s, 9.5 ps, 5.5%; branch 1 at q = (1/11, 1/11, 1/11), ×8, 40 cm⁻¹, 4.8 km/s, 9.5 ps, 5.5%; branch 2 at q = (2/11, 2/11, 0), ×12, 67 cm⁻¹, 4.8 km/s, 7.3 ps, 5.0%; branch 2 at q = (3/11, 1/11, 1/11), ×24, 76 cm⁻¹, 4.7 km/s, 2.4 ps, 2.8%; branch 3 at q = (3/11, 1/11, 1/11), ×24, 119 cm⁻¹, 6.9 km/s, 0.98 ps, 2.6%; branch 3 at q = (1/11, 1/11, 1/11), ×8, 63 cm⁻¹, 7.5 km/s, 1.8 ps, 2.6%; branch 2 at q = (3/11, 3/11, 1/11), ×24, 100 cm⁻¹, 4.3 km/s, 2.8 ps, 2.6%; branch 2 at q = (5/11, 3/11, 1/11), ×48, 131 cm⁻¹, 4.0 km/s, 1.4 ps, 2.2%. The modes nearest Γ also stand for the longer waves that the mesh misses, so their shares, and those of the lowest frequencies, depend on the mesh. The four-phonon rates are sampled at random, so the lifetime and share of a mode that is scattered mostly that way can be far off.", "It would be 52% higher without four-phonon scattering, the same with one isotope of each element, and 1% lower by relaxation times, which treat every collision as resisting the flow. The rise without four-phonon scattering is more than those collisions' share suggests, partly since it rests on modes with little other scattering, which are sampled coarsely. Tunnelling between modes gives 26% of it, or 0.97 W/(m K), which is left out of the shares of the heat above. Our own correction for the longest sound waves, which phono3py's mesh samples poorly, gives 8% of the conductivity. In grains of 100 nm, whose walls scatter every phonon, it is 3.42 W/(m K), or 92% as much. That includes 0.97 W/(m K) of tunnelling, which was calculated again with the walls' scattering added to the modes' widths. Of the heat in those grains, tunnelling aside, half is carried below 131 cm⁻¹ and nine tenths below 291, and the lowest three branches carry 75%. Tunnelling isn't calculated again for the mean values without four-phonon scattering and with one isotope of each element, but is held at 0.97 W/(m K).", "By the fitted force constants, the lowest optical mode at Γ is 200 cm⁻¹, with 100% of its kinetic energy on H; and the lowest mode of the waves that double the cell, at L, is 154 cm⁻¹, moving the atoms mostly across the wavevector, with 68% of its kinetic energy on Fe and 26% on Mg. A mode can be low because its atoms are heavy, so these shares needn't show which atom is held most loosely.", "At 600 K its phonons are strongly damped. Heat then also shifts their frequencies, which is left out, and can change the value by a third or more. The widths and the four-phonon share may be too high, and the conductivity too low, since the crystal has stiff bonds, with phonons up to 1997 cm⁻¹, and where such bonds swing, as in a molecular ion, this method can overstate four-phonon scattering. Hydrogen's zero-point motion is large, and its effect on the force constants is left out. In our test, r²SCAN gave LiH 1.5 times its measured conductivity, and NaH 3 times a pressed pellet's.", "A separate calculation of its harmonic spectrum, by frozen waves, found no imaginary mode at its own wavevectors."]}, "run_times": {"this_property": ["Drawing of randomly displaced supercells: 1 s on 4 vCPUs (AMD EPYC).", "r²SCAN single point, 30 runs: from 9 s (27 atoms, 32 k-points) to 22 s (36 atoms, 32 k-points) on 4 vCPUs (AMD EPYC), summing to 6.7 min.", "r²SCAN single point, 30 runs: from 5 s (27 atoms, 75 k-points) to 12 s (45 atoms, 50 k-points) on 16 vCPUs, summing to 3.8 min.", "r²SCAN DFPT permittivity and Born charges with their ground state (9 atoms, 6×6×6 k-mesh, further k-points of its own for the field's response): 14 s on 4 vCPUs (AMD EPYC).", "phono3py and FourPhonon, phonon Boltzmann transport with three-phonon scattering and randomly sampled four-phonon processes, after a fit of force constants to given forces (9 atoms, 1,331 three-phonon q-points): 56 s on 16 vCPUs (AMD EPYC).", "Together these used 1.7 vCPU-hours."]}}